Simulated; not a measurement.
{"formula": "CsKLiBr3", "space_group": "Cmcm", "property": "Bader charges", "method": {"name": "r²SCAN+rVV10, with Bader's analysis of the density", "program": "our DFT code", "known_error": "In our tests on over 100 crystals, our DFT code's and VASP's mean charges of an element differed by 0.01 e in the median, and by about 0.3 e at most, in perchlorates, where our DFT code's match a calculation with all the electrons."}, "notes": ["A Bader charge is not an oxidation state: in a salt it's usually smaller, and in an alloy it also counts how the atoms share the space.", "Our own script averages the atoms' charges, and gives any maximum of the density on a bond between two like atoms of a non-metal or metalloid to those atoms.", "The remaining notes are on the crystal's structure and ground state.", "The gap of a halide in r²SCAN+rVV10 is typically 25 to 35% too narrow, by our tests."], "structure": {"cell": {"a": 4.554, "b": 15.127, "c": 12.204}, "sites": [["Cs", "4c", 0, 0.2634, 0.25], ["K", "4a", 0, 0, 0], ["Li", "4c", 0, 0.5448, 0.25], ["Br", "4c", 0, 0.9526, 0.25], ["Br", "8f", 0, 0.3636, 0.5802]], "relaxed_in": "r²SCAN+rVV10", "starting_structure": "a calculated one from the Alexandria database"}, "values": {"mean_charges_e": {"Cs": 0.85, "K": 0.83, "Li": 0.9, "Br": -0.86}, "mean_basin_volumes_Å3": {"Cs": 40.7, "K": 20.9, "Li": 4.0, "Br": 47.2}}, "ground_state": {"method": "r²SCAN+rVV10", "program": "our DFT code", "energy_above_hull_meV_per_atom": 28, "magnetic_order": "none"}, "run_times": {"this_property": ["Our DFT code, r²SCAN+rVV10 single point with Bader charges (12 atoms, 96 k-points): 40 s on 4 vCPUs (Intel Xeon)."]}}